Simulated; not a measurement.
{"formula": "Sm2O3", "space_group": "C2/m", "property": "band gap", "method": {"name": "HSE06, without phonons or spin–orbit coupling", "program": "our DFT code"}, "notes": ["HSE06's band edges were sought on its k-mesh, at points where the ground state's bands lie at or near their edges, and where its own levels pointed to a narrower gap. So a place that symmetry doesn't fix is usually taken from those bands, and is only rough.", "Real 4f levels can lie within the gap, and absorb light below it.", "Coordinates of k are in the reciprocal axes of the conventional cell.", "The remaining notes are on the crystal's structure and ground state.", "A real form can lie above another if it is made at high pressure or temperature. DFT can also misrank two forms, as r²SCAN puts rutile above anatase, and hcp Co above bcc.", "Sm is calculated as trivalent, with its 4f electrons held in the core, so their moment and levels are left out. Its PAW file is pslibrary's, regenerated with an added f projector that was set by agreement with VASP.", "Sm's empty 4f level may really lie below the conduction band, and narrow the gap."], "caution": "The crystal's structure or ground state is in some doubt; see the notes after the results.", "structure": {"cell": {"a": 14.229, "b": 3.614, "c": 8.856, "beta": 99.91}, "sites": [["Sm", "4i", 0.1348, 0, 0.4879], ["Sm", "4i", 0.1904, 0, 0.1377], ["Sm", "4i", 0.4663, 0, 0.188], ["O", "2a", 0, 0, 0], ["O", "4i", 0.027, 0, 0.6558], ["O", "4i", 0.2964, 0, 0.3743], ["O", "4i", 0.3248, 0, 0.0279], ["O", "4i", 0.3712, 0, 0.7155]], "relaxed_in": "r²SCAN", "starting_structure": "a measured one from the Crystallography Open Database"}, "values": {"band_gap_eV": 5.26, "gap_type": "indirect", "valence_top_at": "Γ", "conduction_bottom_at": "zone-boundary point k = (1, 0, 0)", "least_direct_gap_eV": 5.41, "least_direct_gap_at": "near k = (0.88, 0, −0.06)"}, "measured": ["Measured on Sm2O3 (B-form, C2/m): optical gap 5.04 eV (film, 298 K, UV absorption edge)."], "ground_state": {"method": "r²SCAN", "program": "our DFT code", "energy_above_hull_meV_per_atom": 14, "band_gap_eV": 4.28, "magnetic_order_without_4f_moments": "none"}, "notes_on_the_results": {"notes": ["The remaining notes are on the crystal's structure and ground state.", "The crystal lies 14 meV per atom above another structure of this formula, a measured one (COD 1537836) in space group Ia-3."], "on_the_method": {"known_error": "In our tests on crystals other than halides to which it gave 4 to 6 eV, HSE06 missed 14 measured band gaps by 0.4 eV on average, nearly always too narrow, and 28 edges of absorption by as much, either way."}}, "run_times": {"this_property": ["Our DFT code, HSE06 single point with band energies (15 atoms, 25 k-points, bands at 8 k-points): 2.4 min on 16 vCPUs (AMD EPYC)."]}}